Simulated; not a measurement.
{"formula": "Rb5LaMo4O16", "space_group": "P2/m", "property": "electric field gradients and quadrupole couplings", "method": {"name": "r²SCAN", "program": "dft", "known_error": "In our tests on 74 crystals, 83 quadrupole couplings of various elements lay typically 10% from the measured ones, and within 25% four times in five, though small ones can be far off."}, "notes": ["The gradients are for atoms at rest. Vzz is the tensor's principal value of largest size. A coupling is the size of eQVzz/h, for the isotope's tabulated quadrupole moment Q (Stone, IAEA, INDC(NDS)-0833, 2021). A site's number counts its element's sites in the structure's order.", "The remaining notes are on the crystal's structure and ground state.", "In a wide-gap oxide of Ti, V, Nb, Ta, Mo or W, the gap in r²SCAN is typically 0 to 15% below the measured edge of absorption, by our tests."], "caution": "Some of these results are doubtful; see the notes after them.", "structure": {"cell": {"a": 8.11, "b": 6.185, "c": 9.95, "beta": 107.6}, "sites": [["Rb", "1a", 0, 0, 0], ["Rb", "2m", 0.4147, 0, 0.8104], ["Rb", "2n", 0.1391, 0.5, 0.7084], ["La", "1h", 0.5, 0.5, 0.5], ["Mo", "2m", 0.1951, 0, 0.4063], ["Mo", "2n", 0.292, 0.5, 0.0983], ["O", "2m", 0.0308, 0, 0.6641], ["O", "2m", 0.2837, 0, 0.2683], ["O", "2n", 0.1108, 0.5, 0.159], ["O", "2n", 0.4827, 0.5, 0.253], ["O", "4o", 0.275, 0.2399, 0.5078], ["O", "4o", 0.2912, 0.2715, 0.9932]], "relaxed_in": "r²SCAN", "starting_structure": "a guess, made by putting other elements into another crystal's structure, and relaxing or resizing it with learned potentials"}, "values": {"sites": {"Rb1": {"Vzz_1e21_V_per_m2": -6.51, "asymmetry": 0.31, "isotope": "87Rb", "quadrupole_coupling_size_MHz": 21.0, "highest_NQR_line_MHz": 10.7}, "Rb2": {"Vzz_1e21_V_per_m2": -4.78, "asymmetry": 0.2, "isotope": "87Rb", "quadrupole_coupling_size_MHz": 15.4, "highest_NQR_line_MHz": 7.77}, "Rb3": {"Vzz_1e21_V_per_m2": -6.64, "asymmetry": 0.31, "isotope": "87Rb", "quadrupole_coupling_size_MHz": 21.4, "highest_NQR_line_MHz": 10.9}, "La": {"Vzz_1e21_V_per_m2": -21.0, "asymmetry": 0.15, "Vzz_axis": "at 38° to its shortest bond (to O)", "isotope": "139La", "quadrupole_coupling_size_MHz": 104, "highest_NQR_line_MHz": 22.3}, "Mo1": {"Vzz_1e21_V_per_m2": 5.28, "asymmetry": 0.53, "isotope": "95Mo", "quadrupole_coupling_size_MHz": 2.81, "highest_NQR_line_MHz": 0.802}, "Mo2": {"Vzz_1e21_V_per_m2": -2.85, "asymmetry": 0.16, "isotope": "95Mo", "quadrupole_coupling_size_MHz": 1.52, "highest_NQR_line_MHz": 0.453}, "O1": {"Vzz_1e21_V_per_m2": -1.31, "asymmetry": 0.63, "isotope": "17O", "quadrupole_coupling_size_MHz": 0.81, "highest_NQR_line_MHz": 0.228}, "O2": {"Vzz_1e21_V_per_m2": -1.28, "asymmetry": 0.15, "isotope": "17O", "quadrupole_coupling_size_MHz": 0.789, "highest_NQR_line_MHz": 0.236}, "O3": {"Vzz_1e21_V_per_m2": 1.15, "asymmetry": 0.92, "isotope": "17O", "quadrupole_coupling_size_MHz": 0.709, "highest_NQR_line_MHz": 0.19}, "O4": {"Vzz_1e21_V_per_m2": 2.26, "asymmetry": 0.32, "isotope": "17O", "quadrupole_coupling_size_MHz": 1.4, "highest_NQR_line_MHz": 0.411}, "O5": {"Vzz_1e21_V_per_m2": 2.11, "asymmetry": 0.67, "isotope": "17O", "quadrupole_coupling_size_MHz": 1.31, "highest_NQR_line_MHz": 0.365}, "O6": {"Vzz_1e21_V_per_m2": -1.74, "asymmetry": 0.65, "isotope": "17O", "quadrupole_coupling_size_MHz": 1.08, "highest_NQR_line_MHz": 0.302}}}, "ground_state": {"method": "r²SCAN", "program": "dft", "energy_above_hull_meV_per_atom": 0, "magnetic_order": "none"}, "notes_on_the_results": {"notes": ["Where the asymmetry is near 1, Vzz's sign and axis say little."]}, "run_times": {"this_property": ["r²SCAN single point with electric field gradients (26 atoms, 80 k-points): 18 s on 16 vCPUs (Intel Xeon)."]}}